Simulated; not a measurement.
{"formula": "CaRhZn11", "space_group": "C2/m", "property": "plasma frequency and Fermi velocity", "method": {"name": "r²SCAN", "program": "The DFT code and BoltzTraP2 26.3.1", "known_error": "In our tests on 28 metals, its plasma frequencies missed the measured ones by 13% in the median and were mostly too high, most of all in the magnets Fe and FeSn, at 1.7 and 2.6 times the measured."}, "notes": ["BoltzTraP2 interpolated the bands from 6280 irreducible k-points. The sums over the Fermi surface are at 300 K, without spin–orbit coupling. The plasma frequency is Drude's, unscreened. All electrons are taken to have one mean free path λ, which isn't calculated. Correlations that make electrons heavier are left out."], "structure": {"cell": {"a": 5.085, "b": 12.65, "c": 6.673, "beta": 111.41}, "sites": [["Ca", "2a", 0, 0, 0], ["Rh", "2c", 0, 0, 0.5], ["Zn", "2d", 0, 0.5, 0.5], ["Zn", "4e", 0.25, 0.25, 0], ["Zn", "8j", 0.113, 0.3886, 0.2209], ["Zn", "8j", 0.1588, 0.1746, 0.3574]], "relaxed_in": "r²SCAN", "starting_structure": "a calculated one from the Alexandria database"}, "values": {"plasma_frequency_eV": 4.99, "rms_fermi_velocity_1e5_m_per_s": 6.17, "resistivity_times_mean_free_path_1e-16_ohm_m2": 13.4, "lowest_plasma_frequency_eV": 4.21, "highest_plasma_frequency_eV": 5.65, "resistivity_times_mean_free_path_along_best_axis_1e-16_ohm_m2": 11.2, "resistivity_times_mean_free_path_along_worst_axis_1e-16_ohm_m2": 16.7}, "ground_state": {"method": "r²SCAN", "program": "dft", "energy_above_hull_meV_per_atom": 35, "magnetic_order": "none"}, "notes_on_the_results": {"notes": ["The plasma frequency is 5.65 eV at 2° from a, 5.02 at 2° from the normal to the ab plane and 4.21 along b, with a root mean square of 4.99. On their own k-mesh, these sums have 0.39 states per eV and atom at the Fermi level.", "The resistivity times λ is 11.2 × 10⁻¹⁶ Ω m² at 3° from a, 13.3 at 3° from the normal to the ab plane and 16.7 along b, with a harmonic mean of 13.4."]}, "run_times": {"this_property": ["r²SCAN single point with band energies, 12 runs (13 atoms, 240 k-points): from 19 s (bands at 125 k-points) to 82 s (bands at 2,093 k-points) on 16 vCPUs (AMD EPYC), summing to 7.1 min.", "BoltzTraP2, band interpolation and Boltzmann transport, 4 runs (13 atoms, 6 bands): from 7 s (125 irreducible k-points) to 40 s (2,367 irreducible k-points) on 4 vCPUs (AMD EPYC), summing to 65 s.", "BoltzTraP2, band interpolation and Boltzmann transport (13 atoms, 6 bands, 6,280 irreducible k-points): 2.3 min on 32 vCPUs (AMD EPYC).", "Together these used 3.2 vCPU-hours."]}}